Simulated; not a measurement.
{"material": "amorphous Si₆₉P₂₁Al₁₀ oxide", "nominal_atomic_percent": {"Al": 3.27, "O": 67.27, "P": 6.87, "Si": 22.59}, "how_its_cells_were_made": "The learned potential PET-MAD-S 1.6 cooled 6 melts of about 99 atoms (starting temperature 4100 to 4500 K) at 89 to 99 K/ps, with its pressure corrected to DFT's, to 45% of their starting temperature, and then to 300 K in a few ps. VASP, in r²SCAN+rVV10 without spin, then relaxed each glass's atoms and volume at 0 K. Springs kept the hot anions from pairing. So fast a quench leaves more disorder than a real glass has, and the composition may really crystallise or unmix.", "cell": "Number 3 of 6. One cell's values scatter about the glass's.", "atoms_in_the_cell": {"Al": 3, "O": 68, "P": 7, "Si": 23}, "structure": {"method": "A learned potential's quench, last relaxed in r²SCAN+rVV10 by our DFT code.", "cubic_cell_side_angstrom": 11.374, "positions_angstrom": {"Al": [[10.27, 2.34, 3.9], [10.86, 8.99, 7.01], [9.29, 8.34, 9.89]], "O": [[5.24, 9.62, 9.54], [9.21, 2.72, 2.61], [0.56, 6.0, 5.2], [9.09, 0.83, 7.45], [1.8, 3.7, 1.85], [10.61, 3.74, 4.82], [3.41, 8.07, 10.61], [7.85, 4.7, 9.87], [0.51, 1.97, 3.16], [4.3, 1.27, 7.09], [9.66, 6.03, 3.94], [5.15, 1.68, 4.52], [7.63, 2.48, 8.9], [3.74, 8.42, 3.17], [5.64, 3.11, 10.59], [1.82, 3.81, 4.31], [3.01, 1.97, 3.08], [0.14, 7.82, 3.2], [0.5, 10.01, 1.47], [8.28, 8.11, 3.54], [7.28, 6.22, 5.22], [2.3, 1.03, 5.59], [9.14, 6.67, 10.62], [2.5, 4.65, 11.06], [5.25, 6.95, 9.15], [6.91, 6.06, 0.26], [2.57, 10.91, 7.63], [0.99, 4.12, 9.1], [1.54, 7.45, 0.83], [10.0, 8.42, 8.33], [10.1, 9.2, 11.13], [5.9, 8.37, 5.24], [3.34, 5.26, 8.57], [1.23, 9.18, 10.37], [7.72, 9.06, 9.96], [1.28, 2.39, 11.23], [9.97, 2.25, 0.14], [2.67, 6.09, 2.91], [10.19, 8.16, 5.39], [6.8, 1.71, 6.59], [7.35, 2.52, 0.8], [5.02, 6.19, 6.68], [8.96, 4.62, 0.71], [5.81, 4.41, 8.35], [0.98, 3.95, 6.79], [7.28, 5.78, 2.72], [6.96, 0.01, 8.71], [6.84, 9.11, 7.5], [9.74, 1.08, 5.02], [5.74, 10.86, 5.8], [1.17, 8.72, 6.84], [0.06, 0.14, 10.77], [1.5, 6.72, 9.76], [4.91, 6.77, 1.79], [11.3, 1.76, 6.79], [4.81, 6.33, 4.16], [3.36, 9.49, 5.54], [10.72, 10.68, 6.49], [1.58, 9.94, 3.74], [3.49, 8.47, 7.96], [11.07, 2.14, 9.12], [3.68, 2.6, 0.52], [4.03, 10.96, 3.33], [2.15, 1.94, 8.03], [10.22, 10.01, 3.53], [5.5, 4.19, 1.62], [5.34, 1.5, 1.9], [8.14, 9.93, 5.35]], "P": [[3.89, 6.87, 3.0], [2.76, 0.96, 6.98], [1.88, 7.83, 10.84], [10.25, 0.75, 6.42], [8.27, 5.55, 11.06], [2.38, 3.29, 0.42], [1.76, 2.81, 3.16]], "Si": [[6.66, 9.57, 5.98], [9.18, 9.15, 4.41], [0.59, 4.37, 5.32], [6.75, 9.79, 8.98], [0.72, 2.84, 7.99], [6.11, 5.67, 1.64], [5.67, 2.75, 0.84], [10.92, 6.94, 4.4], [0.28, 9.43, 2.93], [8.13, 6.51, 3.86], [5.76, 6.77, 5.4], [0.07, 9.98, 11.28], [7.6, 1.24, 7.91], [4.43, 1.14, 3.18], [6.66, 3.62, 9.46], [2.59, 9.38, 6.97], [11.23, 1.73, 10.65], [8.86, 2.95, 1.1], [5.48, 1.05, 5.97], [2.05, 5.19, 9.54], [4.85, 5.7, 8.2], [4.35, 8.31, 9.3], [3.16, 9.74, 3.96]]}}, "density": {"method": "The volume that VASP's r²SCAN+rVV10 gave after the learned potential's quench.", "known_error": "It was 4% from the measured density (root mean square) in 45 oxide glasses and dense films.", "g_per_cm3": 2.29}, "thermal_conductivity": {"method": "Calculated by the harmonic theory of Allen and Feldman, in r²SCAN+rVV10 without spin, by our plane-wave PAW DFT code. That relaxed the cell's atoms again at its volume, to 0.003 eV/Å, and found its force constants by perturbation theory, at 500 eV and Γ. They were interpolated to 4×4×4 wavevectors, with the long-ranged forces of the Born charges. A mode's diffusivity sums its couplings to the others by the heat flux, and we gave that sum's delta function a Gaussian's standard deviation of 1.5 meV, which is four spacings of the lower half of the modes. The modes have Bose–Einstein statistics, and the structure is frozen at every temperature. Anharmonicity, the long free paths of sound waves, any electrons' heat and a film's interfaces are left out.", "known_error": "It usually reads low, and it failed its check on films. For about 55 bulk oxide glasses at room temperature, it gave a median 0.8 of the measured value, and 0.65 to 1.1 for eight in ten. About a quarter of those were measured as diffusivities, which we multiplied by our own heat capacities. For 19 oxide and nitride films the median was 0.8 too, but that range was 0.5 to 1.6, and it predicted the changes between one laboratory's films no better than assuming none. In–Zn and In–Ga–Zn oxides read 0.45 to 0.75, and no oxide of Hf or Zr could be checked. Other temperatures are nearly unchecked, and the cold values can be much lower still, as Si₃N₄'s was at 100 K.", "at_300_k_w_per_m_k": 0.932, "along_x_y_and_z_at_300_k_w_per_m_k": [0.993, 0.951, 0.853], "by_temperature_w_per_m_k": {"100 K": 0.468, "150 K": 0.648, "200 K": 0.774, "250 K": 0.865, "300 K": 0.932, "400 K": 1.03, "500 K": 1.08, "600 K": 1.12}}, "dielectric_response": {"method": "Perturbation theory in r²SCAN+rVV10 by our DFT code, on a shifted 2×2×2 mesh, with the ions' part from the harmonic modes at Γ. One soft mode can dominate that part in a cell.", "known_error": "These weren't themselves checked against measurements. In 356 oxide cells both constants were a median 2% above those of a method in VASP, whose static constant erred by about 25% against measured oxides. That one was 1.6 to 1.8 times too high for five of nine films with much La or Zr, and only 0.4 to 0.6 of the four highest measured constants, those of Nb₂O₅, SrTa₂O₆, LaLuO₃ and a bismuth borate.", "electronic_dielectric_constant": 2.19, "static_dielectric_constant": 4.23, "mean_born_charges_e": {"Al": 2.72, "O": -1.59, "P": 3.48, "Si": 3.3}}, "run_times": ["r²SCAN+rVV10 relaxation, perturbation theory with a field and Allen–Feldman sums in our DFT code (101 atoms): 421 s on 16 vCPUs (AMD EPYC)."]}